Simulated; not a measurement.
{"formula": "MgAu2F8", "space_group": "P2_1/c", "property": "Seebeck coefficient against doping and temperature", "of": {"carriers": "holes"}, "method": {"name": "Boltzmann equation at a constant relaxation time, on r²SCAN's bands with spin–orbit coupling", "program": "The DFT code and BoltzTraP2 26.3.1", "known_error": "In our only tests with gaps over 1 eV in r²SCAN, on three oxides and TiCoSb, whose gaps reach 2.2 eV, it fell short of all 14 measured coefficients, typically by a third. Our checks add no k-points between the lines that a note describes, so a value can occasionally be off by several times what they show, above all where many bands cross near an edge, as in a supercell."}, "notes": ["Each mass is that of one parabolic band with as many holes and the same conductivity or Seebeck coefficient.", "While one sign of carrier conducts, the coefficient depends on how the relaxation time changes with energy, and not on its length. The second set of values has scattering in proportion to the density of states, which in doped crystals missed measurements by more, nearly always falling short, and sometimes had the wrong sign.", "Doping only moves the Fermi level in the static crystal's bands, which is crude at 10²¹ per cm³. Phonon drag and polarons are left out, and whether the crystal can be so doped or so heated isn't calculated.", "The remaining notes are on the crystal's structure and ground state.", "In our tests on compounds of Rh, Ir, Pd, Pt or Au with oxygen or a halogen, the gap in r²SCAN was typically 30 to 50% narrower than HSE06's, which may itself be too wide.", "With spin–orbit coupling a gap in r²SCAN is usually too narrow, so it needn't be nearer the real one than the gap without."], "caution": "Some of these results are doubtful; see the notes after them.", "values": {"net_doping_per_cm3": [1e+18, 1e+19, 1e+20, 1e+21], "seebeck_coefficient_microvolt_per_K": {"300 K": [810, 612, 413, 215], "600 K": [857, 659, 460, 261], "900 K": [876, 678, 479, 279]}, "seebeck_coefficient_with_scattering_by_density_of_states_microvolt_per_K": {"300 K": [790, 592, 394, 197], "600 K": [850, 652, 454, 256], "900 K": [879, 681, 482, 284]}, "seebeck_coefficient_by_axis_microvolt_per_K": {"best conducting": {"300 K": [812, 614, 415, 216], "600 K": [856, 658, 459, 260], "900 K": [873, 675, 476, 276]}, "second": {"300 K": [777, 579, 381, 192], "600 K": [874, 676, 478, 284], "900 K": [923, 725, 526, 330]}, "third": {"300 K": [777, 579, 382, 208], "600 K": [889, 690, 492, 298], "900 K": [924, 726, 528, 330]}}, "conductivity_over_relaxation_time_1e18_per_ohm_m_s": {"300 K": [0.0037, 0.037, 0.37, 3.7], "600 K": [0.0031, 0.031, 0.31, 3.0], "900 K": [0.0025, 0.025, 0.25, 2.5]}, "conductivity_over_relaxation_time_by_axis_1e18_per_ohm_m_s": {"best conducting": {"300 K": [0.011, 0.11, 1.1, 11], "600 K": [0.0088, 0.088, 0.88, 8.6], "900 K": [0.0072, 0.072, 0.71, 7.0]}, "second": {"300 K": [0.0004, 0.004, 0.039, 0.35], "600 K": [0.0003, 0.003, 0.03, 0.29], "900 K": [0.00029, 0.0029, 0.029, 0.29]}, "third": {"300 K": [0.00017, 0.0017, 0.016, 0.14], "600 K": [0.00014, 0.0014, 0.014, 0.14], "900 K": [0.00014, 0.0014, 0.014, 0.14]}}, "fermi_level_below_the_valence_band_top_eV": {"300 K": [-0.19, -0.13, -0.07, 0.0], "600 K": [-0.42, -0.3, -0.18, -0.06], "900 K": [-0.67, -0.49, -0.31, -0.12]}, "conductivity_mass_in_electron_masses": {"300 K": [7.6, 7.6, 7.6, 7.7], "600 K": [9.1, 9.1, 9.2, 9.4], "900 K": [11, 11, 11, 11]}, "seebeck_mass_in_electron_masses": {"300 K": [12, 12, 12, 11], "600 K": [8.4, 8.4, 8.3, 8.0], "900 K": [6.5, 6.4, 6.4, 6.2]}, "highest_power_factor_over_relaxation_time_1e10_W_per_m_K2_s": {"300 K": 17, "600 K": 20, "900 K": 19}, "doping_at_that_power_factor_per_cm3": {"300 K": 1e+21, "600 K": 1e+21, "900 K": 1e+21}, "seebeck_coefficient_at_that_power_factor_microvolt_per_K": {"300 K": 215, "600 K": 261, "900 K": 279}, "gap_of_these_bands_eV": 2.43}, "structure": {"cell": {"a": 5.494, "b": 5.543, "c": 10.694, "beta": 109.55}, "sites": [["Mg", "2a", 0, 0, 0], ["Au", "4e", 0.3715, 0.206, 0.3363], ["F", "4e", 0.0739, 0.0986, 0.19], ["F", "4e", 0.1671, 0.2109, 0.4553], ["F", "4e", 0.3251, 0.6866, 0.521], ["F", "4e", 0.4287, 0.6974, 0.2788]], "relaxed_in": "r²SCAN", "starting_structure": "a measured one from the Crystallography Open Database"}, "ground_state": {"method": "r²SCAN", "program": "dft", "energy_above_hull_meV_per_atom": 0, "magnetic_order": "none"}, "notes_on_the_results": {"notes": ["The holes are so heavy that they may hop rather than move in bands, which the calculation assumes.", "The bands have a gap of 2.43 eV, against a gap of 2.57 eV without spin–orbit coupling.", "Within 0.3 eV of their top, the valence bands have maxima at the zone-boundary point k = (0.5, 0.5, −0.5) (one valley), at the zone-boundary point k = (0.5, 0.5, 0) (one valley, 0.01 eV lower), at the zone-boundary point k = (0.5, 0.5, −0.5) (one valley, 0.04 eV lower) and at the zone-boundary point k = (0.5, 0.5, 0) (one valley, 0.07 eV lower). Here k is in the reciprocal axes of the conventional cell. Valleys with a barrier of under 15 meV between them count as one. Where two bands cross, the interpolation can make the crossing look like a valley.", "The sums count the calculated bands' states within 1.2 eV of the band edges, with BoltzTraP2's limit on the Fermi function's argument (fd._FD_XMAX) set to 60. For the second set, our script finds the mean squared velocity at each energy in bins of 0.005 meV, on up to eight randomly shifted k-meshes.", "BoltzTraP2 interpolated the bands from 978 k-points that symmetry leaves distinct, and misses further points near the edges by about 1 meV. The crystal's lattice planes lie up to 10.1 Å apart, so each k-point near a band edge was put on a line of 16 across the zone, at right angles to those planes. As a check, the sums were repeated with lines of half as many, and with a Fourier series that is smoother from one line to the next, each time with other random shifts. That changes the given tables of Seebeck coefficients and conductivities by 2% or less, with a coefficient's size taken as at least 86 μV/K and at most 500.", "The values without an axis are for grains of all orientations side by side. In so low a symmetry the axes are the conductivity's principal ones, which are found anew at each doping and temperature. It can conduct under 5% as well along the second and along the third as it does at best, so the coefficient there is of little use.", "The highest power factor is sought among the dopings of 10¹⁷ to 10²¹ per cm³ that give the coefficient the carriers' own sign, and leave the Fermi level within 0.5 eV of the gap. At 300, 600 and 900 K it is still rising at one of those limits.", "The remaining notes are on the crystal's structure and ground state.", "Learned potentials relaxed some other structures of this formula and put them higher, and DFT didn't calculate them, so one may still be lower."]}, "run_times": {"this_property": ["r²SCAN+SOC single point with band energies, 2 runs (22 atoms, 36 k-points): 23 s (bands at 45 k-points) and 76 s (bands at 180 k-points) on 16 vCPUs (AMD EPYC).", "r²SCAN+SOC single point with band energies, 5 runs (22 atoms, 36 k-points): from 62 s to 5.8 min (both of those: bands at 158 k-points) on 16 vCPUs (Intel Xeon), summing to 15 min.", "BoltzTraP2, band interpolation and Boltzmann transport, 3 runs (22 atoms, 16 bands): from 18 s (498 irreducible k-points) to 23 s (978 irreducible k-points) on 4 vCPUs (AMD EPYC), summing to 63 s.", "BoltzTraP2, band interpolation and search for valleys (22 atoms, 16 bands, 193 irreducible k-points): 3 s on 4 vCPUs (AMD EPYC).", "Together these used 4.5 vCPU-hours."]}}